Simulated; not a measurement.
{"formula": "Pb2ZrTiO6", "space_group": "R3m", "property": "quasiparticle band gap", "method": {"name": "G₀W₀ from r²SCAN with the DFT code's correction for the incomplete basis, without phonons or spin–orbit coupling, but for the values that name the coupling", "program": "The DFT code, with the basis correction from", "known_error": "In our tests on 28 compounds of Ti, V or Cr, G₀W₀ from r²SCAN with the basis correction and the self-energy's diagonal alone missed 9 measured band gaps by 0.3 eV on average (by 6% in the median) and by 0.9 at worst, and was too wide in 7 and too narrow in 2. It lay from 0.27 eV below to 2.61 eV above the 19 measured optical gaps, which excitons can lower, and differed from them by 32% in the median. Spin–orbit coupling was included in 24 of those tests."}, "notes": ["For the gap with spin–orbit coupling, each band edge is moved as the coupling moves it in r²SCAN.", "Excitons absorb light below this gap: by some tens of meV in a covalent semiconductor, by up to several tenths of an eV in an oxide, and by 1 to 4 eV where molecular ions or separate groups, such as NO₂⁻ or VO₄³⁻, hold them.", "Coordinates of k are in the reciprocal axes of the conventional cell."], "caution": "The crystal's structure or ground state is in some doubt; see the notes after the results.", "values": {"band_gap_eV": 4.16, "gap_type": "indirect", "valence_top_at": "zone-boundary point k = (0, 0.5, 1)", "conduction_bottom_at": "Γ", "least_direct_gap_eV": 4.26, "least_direct_gap_at": "zone-boundary point k = (0, 0.5, 1)", "numerical_error_eV": 0.25, "quasiparticle_weight_at_valence_top": 0.76, "quasiparticle_weight_at_conduction_bottom": 0.75, "gap_between_the_same_states_in_r²SCAN_eV": 3.0, "gap_between_the_same_states_with_bare_exchange_eV": null, "band_gap_with_spin_orbit_eV": 4.12, "gap_type_with_spin_orbit": "direct, or nearly so", "conduction_bottom_with_spin_orbit_at": "zone-boundary point k = (0, 0.5, 1)", "least_direct_gap_with_spin_orbit_eV": 4.12}, "structure": {"cell": {"a": 5.735, "c": 14.245}, "sites": [["Pb", "3a", 0, 0, 0], ["Pb", "3a", 0, 0, 0.4975], ["Zr", "3a", 0, 0, 0.7296], ["Ti", "3a", 0, 0, 0.2297], ["O", "9b", 0.1667, 0.8333, 0.2936], ["O", "9b", 0.1768, 0.8232, 0.7987]], "relaxed_in": "r²SCAN", "starting_structure": "a calculated one from the Materials Project"}, "ground_state": {"method": "r²SCAN", "program": "dft", "energy_above_hull_meV_per_atom": 31, "band_gap_eV": 3.0, "band_gap_with_spin_orbit_eV": 2.96, "magnetic_order": "none"}, "notes_on_the_results": {"notes": ["On 50 k-points, with the screening and the empty bands cut off at 100 eV, G₀W₀'s gap is an unconverged 4.18 eV between the final edge states. Extrapolating the mesh, from 16 and 50 points, changes that by +0.01 eV. The DFT code's own correction for the incomplete basis, taken from two further runs on that finer mesh, one without it and one with it and with the program's own choice of bands and screening cutoff, changes it by −0.03 eV. An edge lies between the mesh's points, where the correction is interpolated. The numerical error is about ±0.25 eV, mostly from the basis. The basis's share of that error isn't measured for this crystal, but is taken as 40% of the correction, and at least 0.25 eV.", "An edge lies at a k-point that only the coarser mesh has, so the gap with bare exchange isn't given.", "The compact d levels of Ti converge very slowly with the basis in GW, so where they form a band edge, the gap rests on the DFT code's correction for that basis, and may be off by a few tenths of an eV. Its accuracy isn't established for Ti, where the error may be larger.", "As is usual, this G₀W₀ takes only the self-energy's diagonal, and linearises the quasiparticle equation. The weights Z are from the runs without the basis correction.", "The DFT code gives the quasiparticle levels and their correction for the basis, and our own scripts extrapolate them in k-points and interpolate them onto a denser mesh of k-points.", "The remaining notes are on the crystal's structure and ground state.", "Another structure of this formula, one from the Materials Project in space group P4mm, lies 10 meV per atom below the crystal."]}, "run_times": {"this_property": ["G₀W₀@r²SCAN quasiparticle energies with their ground state, 2 runs (10 atoms, 351 bands, 100 eV screening cutoff): 13 s (16 k-points) and 37 s (50 k-points) on 4 vCPUs (AMD EPYC).", "r²SCAN single point with band energies (10 atoms, 4×4×4 k-mesh, bands at 10 k-points): 9 s on 4 vCPUs (AMD EPYC).", "G₀W₀@r²SCAN quasiparticle energies without the basis correction, with their ground state (10 atoms, 50 k-points, 351 bands, 100 eV screening cutoff): 60 s on 4 vCPUs (Intel Xeon).", "G₀W₀@r²SCAN quasiparticle energies with the basis correction, with their ground state (10 atoms, 50 k-points, 251 bands, 100 eV screening cutoff): 66 s on 4 vCPUs (Intel Xeon).", "r²SCAN+SOC single point with band energies (10 atoms, 4×4×4 k-mesh, with a search for the band edges over many further k-points): 9 s on 16 vCPUs (AMD EPYC).", "Together these used 15 vCPU-minutes."]}}